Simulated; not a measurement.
{"material": "In₀.₁₂₅Al₀.₈₇₅N/Al₀.₈₇₅Ga₀.₁₂₅N on In₀.₁₂₅Al₀.₈₇₅N(10−10)", "family": "junctions of wurtzite nitrides and oxides", "design": {"substrate": "In0.125Al0.875N", "face": "10-10", "first": "In0.125Al0.875N", "second": "Al0.875Ga0.125N"}, "junction": "In₀.₁₂₅Al₀.₈₇₅N/Al₀.₈₇₅Ga₀.₁₂₅N on In₀.₁₂₅Al₀.₈₇₅N(10−10)", "substrate": "In0.125Al0.875N", "face": "10-10", "method": "VASP. Each layer is strained to the substrate's lattice and relaxed in r²SCAN+rVV10. Its band edges are HSE06's, plus the shift that spin–orbit coupling gives the valence edge in r²SCAN. A superlattice of the two, relaxed in r²SCAN, lines them up. An alloy's conduction edge is the centre of its lowest unfolded valley.", "check_against_measurements": {"summary": "Against ten measured wurtzite junctions, all with GaN or ZnO as one side, changes in the barrier for holes were worse than predicting none. That comes from ScAlN on GaN, which missed a second-hand value (Jin et al., 2020, as quoted by Lonergan et al., 2026) by 0.79 eV. Our DFT code gives the same barrier within 0.01, and the cause is unchecked. Scandium was left out of these rules after that was seen. The other nine missed by 0.07 on average, where their measured barriers average only 0.11 and none is over 0.25, so they miss the bar too. Of four barriers for electrons, two came out at about half the measured value, and one at over twice it. Larger barriers are unchecked, and the gaps weren't scored.", "properties": {"barrier for electrons": {"bar": "missed, with only four measured junctions against the six needed, which were 0.18 eV off on barriers that average 0.33", "least_change_taken_as_resolved": "0.35 eV"}, "barrier for holes": {"bar": "missed, with an error in a change of 0.25 eV, or 0.09 without one junction with scandium, where predicting no change has 0.17 and the bar is half of that", "least_change_taken_as_resolved": "0.35 eV"}}, "failed": {"barrier for holes, counting one junction with scandium, which was then left out of the family": "an error in a change of 0.25 eV, against a bar of 0.09 and 0.17 for predicting no change"}}, "limits": "The atoms are at rest and the interfaces abrupt. Each layer is taken as coherent and uniform, whether or not it could be grown so. This method's gaps are mostly too small, by up to about 0.3 eV in cubic III–V compounds, 0.5 in cubic II–VI ones and 0.9 in ZnO, so it can close a narrow gap that is really open. An alloy's small cell can split its top valence bands without any strain, which lifts its valence edge. The small cell also mixes the valleys, so the conduction edge can lie 0.3 eV above the cell's lowest level, and is then uncertain by about 0.1.", "definition": "A barrier is the step in energy that a carrier meets in passing from the first layer into the second, as the mean of the superlattice's two interfaces. For electrons it is the second layer's conduction edge less the first's, and for holes the first layer's valence edge less the second's.", "barriers_eV": {"HSE06": {"electrons": 0.502, "holes": 0.19}, "HSE06 with spin–orbit coupling": {"electrons": 0.502, "holes": 0.189}}, "alignment_as_calculated": "of type I, with both carriers in the first layer, though its smaller barrier is near enough to zero for the method's error to change the type", "first_layer": {"material": "In0.125Al0.875N", "cell": "one special quasirandom structure of 32 atoms", "unstrained_a_by_Vegards_law_A": 3.157, "mean_strain_in_plane_percent": 0.0, "strain_along_growth_axis_percent": -0.02, "mean_tensile_stress_in_plane_GPa": -0.4, "mean_bond_lengths_A": {"Al–N": 1.901, "In–N": 2.091}, "band_gap_eV": {"HSE06": 4.41, "HSE06 with spin–orbit coupling": 4.41}, "HSE06_valleys_above_conduction_edge_eV": {"Γ": [0.0], "U": [1.39, 1.41, 1.39], "K": [1.69], "M": [2.22, 2.24, 2.22]}, "r2SCAN_splitting_of_top_two_valence_bands_by_strain_and_the_cells_low_symmetry_eV": 0.106, "structure_before_relaxing": {"cell_A": [[10.126, 0.0, 0.0], [0.0, 6.314, 0.0], [0.0, -3.157, 5.468]], "symbols": ["In", "N", "Al", "N", "Al", "N", "In", "N", "Al", "N", "Al", "N", "Al", "N", "Al", "N", "Al", "N", "Al", "N", "Al", "N", "Al", "N", "Al", "N", "Al", "N", "Al", "N", "Al", "N"], "positions_A": [[1.266, 0.0, 1.823], [3.164, 0.0, 1.823], [3.797, 1.578, 0.911], [0.633, 1.578, 0.911], [1.266, -1.578, 4.557], [3.164, -1.578, 4.557], [3.797, 0.0, 3.645], [0.633, 0.0, 3.645], [1.266, 3.157, 1.823], [3.164, 3.157, 1.823], [3.797, 4.736, 0.911], [0.633, 4.736, 0.911], [1.266, 1.578, 4.557], [3.164, 1.578, 4.557], [3.797, 3.157, 3.645], [0.633, 3.157, 3.645], [6.329, 0.0, 1.823], [8.227, 0.0, 1.823], [8.86, 1.578, 0.911], [5.696, 1.578, 0.911], [6.329, -1.578, 4.557], [8.227, -1.578, 4.557], [8.86, 0.0, 3.645], [5.696, 0.0, 3.645], [6.329, 3.157, 1.823], [8.227, 3.157, 1.823], [8.86, 4.736, 0.911], [5.696, 4.736, 0.911], [6.329, 1.578, 4.557], [8.227, 1.578, 4.557], [8.86, 3.157, 3.645], [5.696, 3.157, 3.645]]}, "structure_after_relaxing": {"cell_A": [[10.126, 0.0, 0.0], [0.0, 6.314, 0.0], [0.0, -3.157, 5.467]], "symbols": ["In", "N", "Al", "N", "Al", "N", "In", "N", "Al", "N", "Al", "N", "Al", "N", "Al", "N", "Al", "N", "Al", "N", "Al", "N", "Al", "N", "Al", "N", "Al", "N", "Al", "N", "Al", "N"], "positions_A": [[1.232, -0.0, 1.809], [3.342, -0.0, 1.687], [3.827, 1.588, 0.897], [0.552, 1.715, 0.851], [1.19, -1.585, 4.574], [3.088, -1.703, 4.642], [3.843, 0.0, 3.694], [0.57, 0.0, 3.79], [1.237, 3.157, 1.811], [3.186, 3.157, 1.82], [3.827, 4.726, 0.897], [0.552, 4.599, 0.851], [1.19, 1.585, 4.574], [3.088, 1.703, 4.642], [3.753, 3.157, 3.663], [0.628, 3.157, 3.631], [6.362, 0.0, 1.789], [8.275, -0.0, 1.805], [8.808, 1.603, 0.905], [5.743, 1.589, 0.89], [6.372, -1.603, 4.552], [8.253, -1.604, 4.553], [8.793, 0.0, 3.662], [5.962, 0.0, 3.641], [6.308, 3.157, 1.825], [8.201, 3.157, 1.835], [8.808, 4.711, 0.905], [5.743, 4.725, 0.89], [6.372, 1.603, 4.552], [8.253, 1.604, 4.553], [8.847, 3.157, 3.633], [5.687, 3.157, 3.646]]}}, "second_layer": {"material": "Al0.875Ga0.125N", "cell": "one special quasirandom structure of 32 atoms", "unstrained_a_by_Vegards_law_A": 3.112, "mean_strain_in_plane_percent": 1.39, "strain_along_growth_axis_percent": -0.85, "mean_tensile_stress_in_plane_GPa": 5.7, "mean_bond_lengths_A": {"Al–N": 1.901, "Ga–N": 1.952}, "band_gap_eV": {"HSE06": 5.102, "HSE06 with spin–orbit coupling": 5.1}, "HSE06_valleys_above_conduction_edge_eV": {"Γ": [0.0], "U": [1.0, 0.94, 1.0], "K": [1.19], "M": [1.91, 1.71, 1.91]}, "r2SCAN_splitting_of_top_two_valence_bands_by_strain_and_the_cells_low_symmetry_eV": 0.042, "structure_before_relaxing": {"cell_A": [[10.126, 0.0, 0.0], [0.0, 6.314, 0.0], [0.0, -3.157, 5.346]], "symbols": ["Al", "N", "Al", "N", "Al", "N", "Al", "N", "Al", "N", "Al", "N", "Al", "N", "Al", "N", "Al", "N", "Al", "N", "Al", "N", "Al", "N", "Al", "N", "Ga", "N", "Ga", "N", "Al", "N"], "positions_A": [[1.266, 0.0, 1.782], [3.164, 0.0, 1.782], [3.797, 1.578, 0.891], [0.633, 1.578, 0.891], [1.266, -1.578, 4.455], [3.164, -1.578, 4.455], [3.797, 0.0, 3.564], [0.633, 0.0, 3.564], [1.266, 3.157, 1.782], [3.164, 3.157, 1.782], [3.797, 4.736, 0.891], [0.633, 4.736, 0.891], [1.266, 1.578, 4.455], [3.164, 1.578, 4.455], [3.797, 3.157, 3.564], [0.633, 3.157, 3.564], [6.329, 0.0, 1.782], [8.227, 0.0, 1.782], [8.86, 1.578, 0.891], [5.696, 1.578, 0.891], [6.329, -1.578, 4.455], [8.227, -1.578, 4.455], [8.86, 0.0, 3.564], [5.696, 0.0, 3.564], [6.329, 3.157, 1.782], [8.227, 3.157, 1.782], [8.86, 4.736, 0.891], [5.696, 4.736, 0.891], [6.329, 1.578, 4.455], [8.227, 1.578, 4.455], [8.86, 3.157, 3.564], [5.696, 3.157, 3.564]]}, "structure_after_relaxing": {"cell_A": [[10.126, 0.0, 0.0], [0.0, 6.314, 0.0], [0.0, -3.157, 5.345]], "symbols": ["Al", "N", "Al", "N", "Al", "N", "Al", "N", "Al", "N", "Al", "N", "Al", "N", "Al", "N", "Al", "N", "Al", "N", "Al", "N", "Al", "N", "Al", "N", "Ga", "N", "Ga", "N", "Al", "N"], "positions_A": [[1.267, 0.007, 1.78], [3.175, 0.005, 1.769], [3.786, 1.579, 0.892], [0.641, 1.578, 0.902], [1.255, -1.579, 4.451], [3.165, -1.578, 4.445], [3.775, -0.004, 3.566], [0.649, -0.002, 3.572], [1.267, 3.15, 1.78], [3.175, 3.152, 1.769], [3.773, 4.736, 0.896], [0.71, 4.735, 0.905], [1.264, 1.578, 4.443], [3.179, 1.579, 4.439], [3.775, 3.161, 3.566], [0.649, 3.159, 3.572], [6.306, 0.003, 1.78], [8.217, 0.034, 1.79], [8.849, 1.578, 0.894], [5.702, 1.579, 0.901], [6.317, -1.578, 4.452], [8.241, -1.579, 4.441], [8.861, -0.006, 3.563], [5.681, -0.038, 3.557], [6.306, 3.155, 1.78], [8.217, 3.122, 1.79], [8.868, 4.735, 0.904], [5.686, 4.736, 0.941], [6.314, 1.579, 4.446], [8.278, 1.578, 4.404], [8.861, 3.163, 3.563], [5.681, 3.195, 3.557]]}}, "superlattice_before_relaxing": {"cell_A": [[10.126, 0.0, 0.0], [0.0, 6.314, 0.0], [0.0, 0.0, 21.623]], "symbols": ["In", "N", "Al", "N", "Al", "N", "In", "N", "Al", "N", "Al", "N", "Al", "N", "Al", "N", "Al", "N", "Al", "N", "Al", "N", "Al", "N", "Al", "N", "Al", "N", "Al", "N", "Al", "N", "In", "N", "Al", "N", "Al", "N", "In", "N", "Al", "N", "Al", "N", "Al", "N", "Al", "N", "Al", "N", "Al", "N", "Al", "N", "Al", "N", "Al", "N", "Al", "N", "Al", "N", "Al", "N", "Al", "N", "Al", "N", "Al", "N", "Al", "N", "Al", "N", "Al", "N", "Al", "N", "Al", "N", "Al", "N", "Al", "N", "Al", "N", "Al", "N", "Al", "N", "Ga", "N", "Ga", "N", "Al", "N", "Al", "N", "Al", "N", "Al", "N", "Al", "N", "Al", "N", "Al", "N", "Al", "N", "Al", "N", "Al", "N", "Al", "N", "Al", "N", "Al", "N", "Al", "N", "Ga", "N", "Ga", "N", "Al", "N"], "positions_A": [[1.232, -0.0, 1.809], [3.342, -0.0, 1.687], [3.827, 1.588, 0.897], [0.552, 1.715, 0.851], [1.19, 4.729, 4.574], [3.088, 4.611, 4.642], [3.843, -0.0, 3.694], [0.57, -0.0, 3.79], [1.237, 3.157, 1.811], [3.186, 3.157, 1.82], [3.827, 4.726, 0.897], [0.552, 4.599, 0.851], [1.19, 1.585, 4.574], [3.088, 1.703, 4.642], [3.753, 3.157, 3.663], [0.628, 3.157, 3.631], [6.362, -0.0, 1.789], [8.275, -0.0, 1.805], [8.808, 1.603, 0.905], [5.743, 1.589, 0.89], [6.372, 4.711, 4.552], [8.253, 4.71, 4.553], [8.793, -0.0, 3.662], [5.962, -0.0, 3.641], [6.308, 3.157, 1.825], [8.201, 3.157, 1.835], [8.808, 4.711, 0.905], [5.743, 4.725, 0.89], [6.372, 1.603, 4.552], [8.253, 1.604, 4.553], [8.847, 3.157, 3.633], [5.687, 3.157, 3.646], [1.232, 3.157, 7.276], [3.342, 3.157, 7.154], [3.827, 4.744, 6.363], [0.552, 4.872, 6.318], [1.19, 1.572, 10.041], [3.088, 1.454, 10.108], [3.843, 3.157, 9.161], [0.57, 3.157, 9.257], [1.237, -0.0, 7.278], [3.186, -0.0, 7.287], [3.827, 1.57, 6.364], [0.552, 1.442, 6.318], [1.19, 4.742, 10.041], [3.088, 4.86, 10.108], [3.753, -0.0, 9.13], [0.628, -0.0, 9.098], [6.362, 3.157, 7.256], [8.275, 3.157, 7.272], [8.808, 4.76, 6.371], [5.743, 4.746, 6.357], [6.372, 1.554, 10.019], [8.253, 1.553, 10.02], [8.793, 3.157, 9.129], [5.962, 3.157, 9.107], [6.308, -0.0, 7.291], [8.201, -0.0, 7.302], [8.808, 1.554, 6.371], [5.743, 1.568, 6.357], [6.372, 4.76, 10.019], [8.253, 4.761, 10.02], [8.847, -0.0, 9.1], [5.687, -0.0, 9.113], [1.267, 0.007, 12.714], [3.175, 0.005, 12.703], [3.786, 1.579, 11.826], [0.641, 1.578, 11.836], [1.255, 4.735, 15.385], [3.165, 4.736, 15.378], [3.775, 6.31, 14.499], [0.649, 6.312, 14.506], [1.267, 3.15, 12.714], [3.175, 3.152, 12.703], [3.773, 4.736, 11.83], [0.71, 4.735, 11.839], [1.264, 1.578, 15.377], [3.179, 1.579, 15.372], [3.775, 3.161, 14.499], [0.649, 3.159, 14.506], [6.306, 0.003, 12.713], [8.217, 0.034, 12.724], [8.849, 1.578, 11.828], [5.702, 1.579, 11.834], [6.317, 4.736, 15.385], [8.241, 4.735, 15.375], [8.861, 6.308, 14.497], [5.681, 6.276, 14.491], [6.306, 3.155, 12.713], [8.217, 3.122, 12.724], [8.868, 4.735, 11.837], [5.686, 4.736, 11.875], [6.314, 1.579, 15.379], [8.278, 1.578, 15.337], [8.861, 3.163, 14.497], [5.681, 3.195, 14.491], [1.267, 3.164, 18.058], [3.175, 3.162, 18.047], [3.786, 4.736, 17.17], [0.641, 4.735, 17.181], [1.255, 1.578, 20.729], [3.165, 1.579, 20.723], [3.775, 3.153, 19.844], [0.649, 3.155, 19.85], [1.267, 6.307, 18.058], [3.175, 6.309, 18.047], [3.773, 1.579, 17.175], [0.71, 1.578, 17.183], [1.264, 4.735, 20.721], [3.179, 4.736, 20.717], [3.775, 0.004, 19.844], [0.649, 0.002, 19.85], [6.306, 3.16, 18.058], [8.217, 3.191, 18.068], [8.849, 4.735, 17.172], [5.702, 4.736, 17.179], [6.317, 1.579, 20.73], [8.241, 1.578, 20.719], [8.861, 3.151, 19.841], [5.681, 3.119, 19.835], [6.306, 6.312, 18.058], [8.217, 6.279, 18.068], [8.868, 1.578, 17.182], [5.686, 1.579, 17.219], [6.314, 4.736, 20.724], [8.278, 4.735, 20.682], [8.861, 0.006, 19.841], [5.681, 0.038, 19.835]]}, "superlattice_after_relaxing": {"cell_A": [[10.126, 0.0, 0.0], [0.0, 6.314, 0.0], [0.0, 0.0, 21.623]], "symbols": ["In", "N", "Al", "N", "Al", "N", "In", "N", "Al", "N", "Al", "N", "Al", "N", "Al", "N", "Al", "N", "Al", "N", "Al", "N", "Al", "N", "Al", "N", "Al", "N", "Al", "N", "Al", "N", "In", "N", "Al", "N", "Al", "N", "In", "N", "Al", "N", "Al", "N", "Al", "N", "Al", "N", "Al", "N", "Al", "N", "Al", "N", "Al", "N", "Al", "N", "Al", "N", "Al", "N", "Al", "N", "Al", "N", "Al", "N", "Al", "N", "Al", "N", "Al", "N", "Al", "N", "Al", "N", "Al", "N", "Al", "N", "Al", "N", "Al", "N", "Al", "N", "Al", "N", "Ga", "N", "Ga", "N", "Al", "N", "Al", "N", "Al", "N", "Al", "N", "Al", "N", "Al", "N", "Al", "N", "Al", "N", "Al", "N", "Al", "N", "Al", "N", "Al", "N", "Al", "N", "Al", "N", "Ga", "N", "Ga", "N", "Al", "N"], "positions_A": [[1.219, 0.007, 1.779], [3.327, 0.004, 1.611], [3.838, 1.617, 0.867], [0.566, 1.737, 0.815], [1.206, 4.727, 4.575], [3.104, 4.619, 4.63], [3.836, -0.0, 3.638], [0.589, 0.0, 3.781], [1.251, 3.155, 1.813], [3.191, 3.154, 1.828], [3.829, 4.698, 0.874], [0.579, 4.581, 0.824], [1.206, 1.587, 4.576], [3.103, 1.694, 4.631], [3.767, 3.156, 3.665], [0.639, 3.156, 3.632], [6.378, 0.004, 1.815], [8.298, 0.001, 1.811], [8.815, 1.614, 0.91], [5.752, 1.591, 0.934], [6.377, 4.714, 4.56], [8.262, 4.712, 4.557], [8.809, 0.001, 3.669], [5.96, 0.003, 3.655], [6.322, 3.152, 1.864], [8.217, 3.157, 1.855], [8.83, 4.7, 0.925], [5.732, 4.723, 0.986], [6.377, 1.6, 4.564], [8.262, 1.602, 4.556], [8.859, 3.156, 3.646], [5.699, 3.154, 3.671], [1.232, 3.157, 7.32], [3.342, 3.157, 7.163], [3.832, 4.743, 6.36], [0.566, 4.864, 6.324], [1.199, 1.539, 10.074], [3.089, 1.433, 10.106], [3.844, 3.151, 9.183], [0.578, 3.158, 9.33], [1.247, 0.0, 7.276], [3.192, 0.0, 7.278], [3.832, 1.571, 6.359], [0.567, 1.451, 6.324], [1.211, 4.775, 10.065], [3.1, 4.877, 10.099], [3.766, 0.001, 9.113], [0.63, 0.001, 9.091], [6.369, 3.156, 7.256], [8.289, 3.155, 7.272], [8.82, 4.759, 6.371], [5.75, 4.743, 6.361], [6.37, 1.548, 10.007], [8.264, 1.547, 10.013], [8.799, 3.153, 9.13], [5.964, 3.153, 9.102], [6.317, 0.001, 7.28], [8.21, 0.003, 7.286], [8.821, 1.556, 6.367], [5.748, 1.571, 6.361], [6.36, 4.766, 9.996], [8.245, 4.768, 9.962], [8.853, 0.006, 9.075], [5.695, 0.003, 9.091], [1.259, 0.005, 12.745], [3.168, 0.001, 12.752], [3.769, 1.548, 11.849], [0.622, 1.56, 11.87], [1.244, 4.736, 15.386], [3.158, 4.732, 15.386], [3.772, 6.308, 14.523], [0.634, 6.312, 14.522], [1.253, 3.152, 12.709], [3.171, 3.155, 12.691], [3.768, 4.765, 11.846], [0.681, 4.754, 11.867], [1.255, 1.578, 15.377], [3.173, 1.582, 15.378], [3.765, 3.162, 14.496], [0.641, 3.159, 14.505], [6.291, -0.002, 12.689], [8.196, 0.034, 12.722], [8.841, 1.569, 11.822], [5.69, 1.574, 11.791], [6.31, 4.734, 15.378], [8.231, 4.733, 15.374], [8.847, 6.307, 14.495], [5.675, 6.273, 14.476], [6.291, 3.159, 12.675], [8.203, 3.122, 12.705], [8.846, 4.744, 11.817], [5.695, 4.739, 11.783], [6.306, 1.58, 15.368], [8.269, 1.58, 15.337], [8.849, 3.164, 14.486], [5.672, 3.198, 14.465], [1.262, 3.165, 18.032], [3.172, 3.163, 18.036], [3.782, 4.736, 17.172], [0.632, 4.74, 17.175], [1.247, 1.611, 20.699], [3.166, 1.599, 20.716], [3.773, 3.155, 19.824], [0.638, 3.156, 19.795], [1.259, 6.306, 18.06], [3.171, 6.308, 18.055], [3.769, 1.578, 17.177], [0.701, 1.574, 17.178], [1.246, 4.704, 20.702], [3.172, 4.715, 20.716], [3.764, 0.002, 19.858], [0.651, 0.001, 19.86], [6.301, 3.161, 18.061], [8.207, 3.195, 18.075], [8.84, 4.736, 17.174], [5.697, 4.737, 17.176], [6.319, 1.584, 20.742], [8.226, 1.583, 20.728], [8.854, 3.156, 19.849], [5.677, 3.123, 19.843], [6.299, 6.31, 18.069], [8.212, 6.276, 18.086], [8.857, 1.578, 17.189], [5.683, 1.577, 17.217], [6.324, 4.731, 20.746], [8.283, 4.731, 20.742], [8.856, 0.0, 19.868], [5.674, 0.035, 19.856]]}, "run_times": ["r²SCAN+rVV10 relaxation of a strained layer in VASP, 2 runs (32 atoms): 802 to 874 s each on 16 vCPUs (AMD EPYC, Intel Xeon).", "r²SCAN and HSE06 levels of a strained layer in VASP, 2 runs (32 atoms): 1,064 to 1,115 s each on 16 vCPUs (AMD EPYC, Intel Xeon).", "r²SCAN levels of a strained layer, without and with spin–orbit coupling, in VASP, 2 runs (32 atoms): 369 to 401 s each on 16 vCPUs (Intel Xeon).", "r²SCAN relaxation of the superlattice in VASP (128 atoms): 495 s on 60 vCPUs (Intel Xeon)."]}